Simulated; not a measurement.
{"series": "Exchange of Me in GaMe3 with a co-reactant, in the gas", "what_changes": "the co-reactant", "about": "These values are gathered from the members' own records, and the series may have further members that aren't given here. A pair of members is compared in the methods that have both. The methods disagree on it if two put it in opposite orders, each by more than any stated margin, and it's otherwise too close to tell if one is within that margin. Signs are counted likewise. A percentage is null where the mean size is within the margin. Agreement between methods doesn't show that they're right.", "quantities": [{"quantity": "the reaction's enthalpy at 298 K, in kJ/mol", "methods_and_checks": ["Single points, in Gaussian bases, on PBE0-D3(BJ) structures, with shared vibrational and spin–orbit terms. CCSD(T) is in a triple-zeta basis, with MP2's correction to quadruple zeta. A member may never have been made. The check that follows covers only the members that are marked as within it. On 30 measured exchange enthalpies (nearly all the mean, per ligand, of replacing all of a centre's halides, methyls or hydrides with HF or water), ωB97M-V is off by a mean of 5 kJ/mol (11%), and passes the marks that were set beforehand."], "members": [{"member": "HF, which leaves F on the centre and gives H–Me", "note": "It's within the check.", "ωB97M-V": -123.7, "PBE0-D3(BJ)": -119.4, "r²SCAN-D4": -131.9, "ωB97M(2)": -125.5, "CCSD(T)": -119.4}, {"member": "NH3, which leaves NH2 on the centre and gives H–Me", "ωB97M-V": -63.7, "PBE0-D3(BJ)": -61.7, "r²SCAN-D4": -67.5, "ωB97M(2)": -66.9, "CCSD(T)": -67.1}, {"member": "H2O, which leaves OH on the centre and gives H–Me", "ωB97M-V": -83.8, "PBE0-D3(BJ)": -80.7, "r²SCAN-D4": -91.0, "ωB97M(2)": -87.9, "CCSD(T)": -85.5}, {"member": "H2S, which leaves SH on the centre and gives H–Me", "ωB97M-V": -112.6, "PBE0-D3(BJ)": -117.4, "r²SCAN-D4": -120.7, "ωB97M(2)": -115.6, "CCSD(T)": -114.3}], "agreement": {"margin": 4.0, "all methods": {"on_each_member's_sign": {"agree": 4, "disagree": 0}, "on_each_pair's_order": {"agree": 5, "disagree": 0, "too_close_to_tell": 1}}, "PBE0-D3(BJ) against ωB97M-V": {"on_each_member's_sign": {"agree": 4, "disagree": 0}, "on_each_pair's_order": {"agree": 5, "disagree": 0, "too_close_to_tell": 1}, "mean_difference": 1.15, "mean_absolute_difference_as_percent_of_the_mean_size": 3.7, "mean_absolute_difference_in_changes_between_members_as_percent_of_their_mean_size": 13.6}, "r²SCAN-D4 against ωB97M-V": {"on_each_member's_sign": {"agree": 4, "disagree": 0}, "on_each_pair's_order": {"agree": 6, "disagree": 0}, "mean_difference": -6.83, "mean_absolute_difference_as_percent_of_the_mean_size": 7.1, "mean_absolute_difference_in_changes_between_members_as_percent_of_their_mean_size": 6.8}, "ωB97M(2) against ωB97M-V": {"on_each_member's_sign": {"agree": 4, "disagree": 0}, "on_each_pair's_order": {"agree": 6, "disagree": 0}, "mean_difference": -3.03, "mean_absolute_difference_as_percent_of_the_mean_size": 3.2, "mean_absolute_difference_in_changes_between_members_as_percent_of_their_mean_size": 3.4}, "CCSD(T) against ωB97M-V": {"on_each_member's_sign": {"agree": 4, "disagree": 0}, "on_each_pair's_order": {"agree": 6, "disagree": 0}, "mean_difference": -0.625, "mean_absolute_difference_as_percent_of_the_mean_size": 2.9, "mean_absolute_difference_in_changes_between_members_as_percent_of_their_mean_size": 11.1}}}, {"quantity": "the saddle point's enthalpy over the separate reactants at 298 K, in kJ/mol", "methods_and_checks": ["Single points, in Gaussian bases, on PBE0-D3(BJ) structures, with shared vibrational and spin–orbit terms. CCSD(T) is in a triple-zeta basis, with MP2's correction to quadruple zeta. A member may never have been made. The check that follows covers only the members that are marked as within it. A check on 9 measured activation energies (of β-hydride elimination from alkyls of B, Al and Ga, and of the decay of SiH4, Si2H6 and GeH4) missed its marks, as only 5 gave a saddle in PBE0. With ωB97M-V added for such saddles, 9 of the same cases give one, and ωB97M-V is off by a mean of 10 kJ/mol (6.3%), and most on Si2H6, whose saddle lies under its products. Its changes between like molecules are 83% off, and too few are clear for a verdict. Any complex of the two reactants isn't calculated here. Where a Lewis acid meets a base such as NH3 or H2O, the barrier from their complex can be higher by 100 kJ/mol or more."], "members": [{"member": "HF, which leaves F on the centre and gives H–Me", "ωB97M-V": 13.3, "PBE0-D3(BJ)": 7.2, "r²SCAN-D4": -6.6, "ωB97M(2)": 17.1, "CCSD(T)": 21.8}, {"member": "NH3, which leaves NH2 on the centre and gives H–Me", "ωB97M-V": 71.9, "PBE0-D3(BJ)": 58.9, "r²SCAN-D4": 51.6, "ωB97M(2)": 72.7, "CCSD(T)": 71.9}, {"member": "H2O, which leaves OH on the centre and gives H–Me", "ωB97M-V": 46.9, "PBE0-D3(BJ)": 37.8, "r²SCAN-D4": 25.8, "ωB97M(2)": 48.0, "CCSD(T)": 49.5}, {"member": "H2S, which leaves SH on the centre and gives H–Me", "ωB97M-V": 52.2, "PBE0-D3(BJ)": 30.0, "r²SCAN-D4": 23.0, "ωB97M(2)": 52.6, "CCSD(T)": 50.9}], "agreement": {"margin": 4.0, "all methods": {"on_each_member's_sign": {"agree": 3, "disagree": 1}, "on_each_pair's_order": {"agree": 5, "disagree": 1}}, "PBE0-D3(BJ) against ωB97M-V": {"on_each_member's_sign": {"agree": 4, "disagree": 0}, "on_each_pair's_order": {"agree": 5, "disagree": 1}, "mean_difference": -12.6, "mean_absolute_difference_as_percent_of_the_mean_size": 27.3, "mean_absolute_difference_in_changes_between_members_as_percent_of_their_mean_size": 28.8}, "r²SCAN-D4 against ωB97M-V": {"on_each_member's_sign": {"agree": 3, "disagree": 1}, "on_each_pair's_order": {"agree": 5, "disagree": 0, "too_close_to_tell": 1}, "mean_difference": -22.6, "mean_absolute_difference_as_percent_of_the_mean_size": 49.1, "mean_absolute_difference_in_changes_between_members_as_percent_of_their_mean_size": 15.8}, "ωB97M(2) against ωB97M-V": {"on_each_member's_sign": {"agree": 4, "disagree": 0}, "on_each_pair's_order": {"agree": 6, "disagree": 0}, "mean_difference": 1.52, "mean_absolute_difference_as_percent_of_the_mean_size": 3.3, "mean_absolute_difference_in_changes_between_members_as_percent_of_their_mean_size": 5.8}, "CCSD(T) against ωB97M-V": {"on_each_member's_sign": {"agree": 4, "disagree": 0}, "on_each_pair's_order": {"agree": 5, "disagree": 0, "too_close_to_tell": 1}, "mean_difference": 2.45, "mean_absolute_difference_as_percent_of_the_mean_size": 6.7, "mean_absolute_difference_in_changes_between_members_as_percent_of_their_mean_size": 17.7}}}]}